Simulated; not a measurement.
{"formula": "MgCu2P4", "space_group": "Fddd", "property": "band gap under pressure", "method": {"name": "r²SCAN, from cells of slightly less and more volume with the shape and atoms relaxed, at 0 K", "program": "dft", "known_error": "In our tests of r²SCAN on nine mostly stiff crystals without moments, the gap's dE/d ln V was on average 1.0 eV from the measured one and its dE/dP 7 meV per GPa, though a soft crystal's error per GPa can be many times that."}, "caution": "Some of these results are doubtful; see the notes after them.", "structure": {"origin_choice": 2, "cell": {"a": 4.511, "b": 10.222, "c": 20.12}, "sites": [["Mg", "8a", 0.125, 0.125, 0.125], ["Cu", "16g", 0.125, 0.125, 0.4972], ["P", "32h", 0.0159, 0.2876, 0.5761]], "relaxed_in": "r²SCAN", "starting_structure": "a guess, made by putting other elements into another crystal's structure, and relaxing or resizing it with learned potentials"}, "values": {"gap_slope_with_pressure_meV_per_GPa": 11.4, "gap_slope_with_log_volume_eV": -1.04, "least_direct_gap_slope_with_log_volume_eV": -0.99, "hydrostatic_bulk_modulus_GPa": 90.9}, "ground_state": {"method": "r²SCAN", "program": "dft", "energy_above_hull_meV_per_atom": 70, "band_gap_eV": 0.24, "magnetic_order": "none"}, "notes_on_the_results": {"notes": ["With 1% less and more volume (steps of 0.01 in ln V), and the shape and atoms relaxed, the pressure changes by +0.93 and −0.89 GPa, which is a bulk modulus of 90.9 GPa. Each 1% of volume changes a by 0.44%, b by 0.28% and c by 0.28%.", "The r²SCAN gap changes by +11 meV when squeezed and by −10 meV when stretched, so dE/d ln V is −1.04 eV and dE/dP is 11.4 meV per GPa.", "The least direct gap changes by +10 meV when squeezed and by −10 meV when stretched, so its dE/d ln V is −0.99 eV and its dE/dP is 10.9 meV per GPa.", "A slope of under 1 eV in the volume is within the method's error, so even its sign is unsure.", "The remaining notes are on the crystal's structure and ground state.", "In r²SCAN, a gap as narrow as this crystal's is often half the real one, or less."]}, "run_times": {"this_property": ["r²SCAN relaxation in a fixed cell, 6 runs (14 atoms, 160 k-points): from 12 s (1 step) to 30 s (4 steps) on 16 vCPUs (Intel Xeon), summing to 1.9 min.", "r²SCAN single point with band energies, 3 runs (14 atoms, 120 k-points, bands at 133 k-points): 13 s each on 16 vCPUs (Intel Xeon), summing to 39 s.", "Together these used 40 vCPU-minutes."]}}